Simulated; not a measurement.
{"formula": "NaBaCeCl6", "space_group": "P-31c", "property": "refractive index and optical absorption", "method": {"name": "r²SCAN+U by independent particles, moved to HSE06's gap, without excitons, local fields, phonons or spin–orbit coupling", "program": "dft", "known_error": "We have no test on magnets, and in our tests on 54 other crystals with direct gaps over 1.2 eV, it missed the refractive index measured below the gap by 3% on average."}, "notes": ["Spin–orbit coupling, which is left out, splits a partly filled f shell, and may change the gap and this spectrum markedly.", "The onsets share the error of HSE06's gap. We have no test on such magnets, and in our tests on 44 magnetic insulators of 3d metals HSE06 missed the measured gap by 0.7 eV on average.", "The remaining notes are on the crystal's structure and ground state.", "In our tests on UO₂, CeO₂ and CeF₃, the gap in r²SCAN+U was about 1 to 3 eV too narrow (against the measured gaps in Chen and Kaltsoyannis, J. Phys. Chem. C 126, 11426, 2022; Lukens et al., Chemical Science, 2023; and Itoh et al., Journal of Luminescence, 2009).", "r²SCAN+U can choose the wrong magnetic order, or give one to a crystal that really has none."], "caution": "Some of these results are doubtful; see the notes after them.", "structure": {"cell": {"a": 7.149, "c": 13.286}, "sites": [["Na", "2c", "1/3", "2/3", 0.25], ["Ba", "2b", 0, 0, 0], ["Ce", "2d", "2/3", "1/3", 0.25], ["Cl", "12i", 0.0026, 0.356, 0.6332]], "relaxed_in": "r²SCAN+U (U = 1 eV on Ce)", "starting_structure": "a calculated one from the Alexandria database"}, "values": {"refractive_index_at_long_wavelengths": 1.58, "electronic_permittivity": 2.48, "refractive_index_at_589_nm": 1.59, "refractive_index_at_589_nm_by_polarisation": {"across c": 1.59, "along c": 1.58}, "birefringence_at_long_wavelengths": 0.009, "birefringence_at_589_nm": 0.009, "abbe_number": 60, "onset_of_direct_absorption_at_1_per_μm_eV": 6.3, "onset_above_band_gap_eV": 1.46, "onset_of_direct_absorption_at_10_per_μm_eV": 7.9, "direct_absorption_at_589_nm_per_μm": 0, "efficiency_of_an_ideal_solar_cell_0.5_μm_thick_by_direct_absorption_percent": 0.0}, "ground_state": {"method": "r²SCAN+U", "program": "dft", "energy_above_hull_meV_per_atom": 55, "magnetic_order": "ferromagnetic", "kind_of_order_is_decided_in_this_method": false}, "notes_on_the_results": {"notes": ["Every transition is moved up by 2.68 eV, which makes the least direct gap 4.84 eV, as in HSE06. That is also its band gap.", "The transition across r²SCAN+U's least direct gap, at M, is forbidden or nearly so: its Kane energy 2|p|²/m is under 0.01 eV. No transition at that point up to 3.0 eV higher has a mean Kane energy of 1 eV.", "Direct absorption that is under 1 per μm, but can still matter in a thick piece, begins at the least direct gap of 4.84 eV.", "Some polarisation reaches 1 per μm at 6.30 eV, and at 6.45 eV all of them do, a spread of 0.15 eV. By axis, it is first reached at 6.30 eV across c and 6.45 eV along c.", "Up to 12 eV, the mean ε₂, smoothed by 0.1 eV, has 5 peaks, of which the lowest in energy and the most prominent are 0.20 at 6.5 eV, 3.7 at 9.2 eV, 3.3 at 10.2 eV and 3.6 at 11.4 eV.", "The shift exceeds the gap that it corrects, so the strength of the absorption near the edge is uncertain. Where that absorption is strong, the index is uncertain too, even at long wavelengths. In a magnet one shift for all transitions is crude, and those within an ion's own shell, which colour many such crystals, are missing. r²SCAN+U misplaces the f levels of Ce, so the transitions from or to them are unreliable.", "The remaining notes are on the crystal's structure and ground state.", "The magnetic order is undecided, since the lowest states are too close to rank with confidence. The spins lie 7.1 Å or more apart and hardly couple, so they would be paramagnetic at all but the lowest temperatures."]}, "run_times": {"this_property": ["HSE06 single point with band energies (18 atoms, 18 k-points, bands at 2 k-points, spin-polarised): 4.7 min on 16 vCPUs (Intel Xeon).", "r²SCAN+U single point with independent-particle optics, 2 runs (18 atoms, 75 k-points, spin-polarised): 20 s (1 k-point for the optics, 70 empty bands) and 3.8 min (136 empty bands, k·p interpolation between the k-points) on 16 vCPUs (AMD EPYC).", "Together these used 2.3 vCPU-hours."]}}